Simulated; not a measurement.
{"formula": "Be3Mn4Si3O12S", "space_group": "P-43n", "property": "relaxed structure and ground state", "method": {"name": "AM05", "program": "VASP 6.6.1", "in_general": "The crystal is relaxed with density functional theory in VASP, a plane-wave PAW code, using AM05, a GGA functional, with spin. DFT starts from a learned potential's guess (PET-MAD or PET-OMat) where that lies near the starting structure, and from the starting structure too where the guess goes far. A few collinear magnetic orders are tried wherever a moment survives, and the relaxation keeps the starting symmetry unless such an order lowers it. All this is at 0 K, for perfectly ordered crystals, without zero-point energy, spin–orbit coupling, a Hubbard U or long-range dispersion forces. VASP gives the energies, forces and stresses, and our own optimiser moves the atoms and the cell, with the stress corrected for the finite cutoff."}, "structure": {"cell": {"a": 8.244}, "sites": [["Be", "6c", 0.25, 0.5, 0], ["Mn", "8e", 0.1663, 0.1663, 0.1663], ["Si", "6d", 0.25, 0, 0.5], ["O", "24i", 0.0886, 0.3604, 0.6395], ["S", "2a", 0, 0, 0]], "relaxed_in": "AM05", "starting_structure": "a calculated one from the Materials Project", "before_relaxation": {"space_group": "P-43n", "cell": {"a": 8.387}, "sites": [["Be", "6c", 0.25, 0.5, 0], ["Mn", "8e", 0.1713, 0.1713, 0.1713], ["Si", "6d", 0.25, 0, 0.5], ["O", "24i", 0.0818, 0.3583, 0.6416], ["S", "2a", 0, 0, 0]]}}, "values": {"volume_Å3_per_atom": 12.18, "density_g_per_cm3": 3.29, "band_gap_eV": 2.45, "least_direct_gap_eV": 2.49, "magnetic_order": "antiferromagnetic", "net_spin_moment_μB_per_formula_unit": 0.0, "largest_atomic_spin_moment_μB": 3.89}, "notes_on_the_results": {"notes": ["Relaxed Be₃Mn₄Si₃O₁₂S: space group P-43n, 46 atoms in the primitive cell, 12.18 Å³ per atom, 3.29 g/cm³", "Neighbours: Be has 4 O at 1.64 Å [BeO₄ tetrahedron]. Mn has 3 O at 2.05 Å and 1 S at 2.37 Å [MnO₃S tetrahedron, angles 102 to 116°]. Si has 4 O at 1.64 Å [SiO₄ tetrahedron]. O has 1 Be at 1.64 Å, 1 Si at 1.64 Å and 1 Mn at 2.05 Å. S has 4 Mn at 2.37 Å. The shortest Be–Si distance is 2.91 Å, Be–Mn 3.15 Å, Mn–Si 3.15 Å and Mn–Mn 3.88 Å.", "Elemental O couldn't be calculated in AM05, so there is no formation energy.", "Elemental S couldn't be calculated in AM05, so there is no formation energy.", "Magnetism: antiferromagnetic, with no net moment. Spins are opposed in 2/3 of the Mn–Mn pairs at 3.88 Å and in 2/3 at 4.56 Å. The spins form alternating (100) layers, 1.4 to 2.7 Å apart. The moments within atomic spheres, whose radii are about 0.4 of each atom's shortest bond and so grow with it, are Mn ±3.89, O ±0.04 μB. A doubled cell would be over our limit of 80 atoms, so spins that are one cell apart were parallel in every start.", "This is the lowest state found from four collinear starts. On the structure relaxed from parallel spins, rougher runs with fewer k-points give the states these energies in meV per Mn, by the share of Mn–Mn pairs that are opposed: this order (2/3 at 3.95 Å and 2/3 at 4.55 Å), −56; 2/3 at 3.95 Å and 1/3 at 4.55 Å, −55; none at 3.95 Å and all at 4.55 Å, −3.9; parallel, 0. With each relaxed and with the full k-points, this state lies 62 meV per Mn below parallel spins.", "Band gap (AM05): 2.45 eV, indirect, from M to Γ. The least direct gap is 2.49 eV, at Γ."]}, "run_times": {"this_calculation": ["The learned potential PET-OMat, first guess at the structure, which DFT may not use (46 atoms): 10 s on 4 vCPUs (Intel Xeon).", "VASP, AM05 single point, 8 runs (46 atoms, spin-polarised): from 2.6 min (3×3×3 k-mesh, light settings) to 11 min (36 k-points) on 32 vCPUs, summing to 36 min.", "The learned potential PET-OMat, finite-difference Hessian to precondition DFT's relaxation, 2 runs (46 atoms): 10 s each on 4 vCPUs (Intel Xeon).", "VASP, AM05 relaxation, 2 runs (46 atoms, 3×3×3 k-mesh, spin-polarised, 4 steps): 7.8 to 16 min each on 32 vCPUs.", "VASP, AM05 single point with band energies (46 atoms, 36 k-points, bands at 112 k-points, spin-polarised): 89 min on 32 vCPUs (AMD EPYC).", "Together these used 80 vCPU-hours."]}}